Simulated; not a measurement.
{"formula": "ScPt3Zn2", "space_group": "P4/mmm", "property": "Bader charges", "method": {"name": "r²SCAN, with Bader's analysis of the density", "program": "our DFT code", "known_error": "In our tests on over 100 crystals, our DFT code's and VASP's mean charges of an element differed by 0.01 e in the median, and by about 0.3 e at most, in perchlorates, where our DFT code's match a calculation with all the electrons."}, "notes": ["Sites are numbered by element in the order of the structure's list, and are given only where an element's atoms differ by 0.05 e or more.", "A Bader charge is not an oxidation state: in a salt it's usually smaller, and in an alloy it also counts how the atoms share the space.", "Our own script averages the atoms' charges, and gives any maximum of the density on a bond between two like atoms of a non-metal or metalloid to those atoms.", "Electrons between the atoms, as in an electride, count as an atom's unless the density has a maximum there.", "The values leave out spin–orbit coupling."], "structure": {"cell": {"a": 2.955, "c": 10.396}, "sites": [["Sc", "1a", 0, 0, 0], ["Pt", "1d", 0.5, 0.5, 0.5], ["Pt", "2h", 0.5, 0.5, 0.1831], ["Zn", "2g", 0, 0, 0.3433]], "relaxed_in": "r²SCAN", "starting_structure": "a calculated one from the Alexandria database"}, "values": {"mean_charges_e": {"Sc": 1.63, "Pt": -0.97, "Zn": 0.64}, "charges_of_unlike_sites_e": {"Pt1": -0.7, "Pt2": -1.11}, "mean_basin_volumes_Å3": {"Sc": 9.8, "Pt": 20.2, "Zn": 10.2}}, "ground_state": {"method": "r²SCAN", "program": "our DFT code", "energy_above_hull_meV_per_atom": 69, "magnetic_order": "none"}, "run_times": {"this_property": ["Our DFT code, r²SCAN single point with Bader charges (6 atoms, 972 k-points): 24 s on 4 vCPUs (Intel Xeon)."]}}